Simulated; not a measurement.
{"material": "amorphous SiO₂/largely crystalline HfO₂ with an oxide layer of 75% Nb and 25% Dy", "family": "dipole layers between amorphous silica and largely crystalline hafnia", "design": {"dopant": "Dy", "codopant": "Nb", "share": 75}, "added_cations_1e14_per_cm2": {"Dy": 1.81, "Nb": 5.44}, "method": "Learned potentials made this structure. NEP89 quenched the two films, and PET-MAD relaxed them, and then, with every mass set to 25 u, melted the middle of the stack at 5000 K, held it at 3200 K for 4.5 ps, cooled it to 1400 K in 9 ps and then to 100 K, and relaxed it. r²SCAN in our DFT code at 500 eV (PAW, Γ point, dipole correction) then relaxed it for up to 12 steps, towards 0.12 eV/Å. Atoms tagged 0 stayed where the potentials put them, and those tagged 2 moved as one body. The undoped stacks' and crystalline oxides' values were calculated beforehand in our DFT code, with the same PAW files. A threshold shift is the vacuum step of a blank, which is the same stack with a layer of HfO₂, less this stack's. The learned potential is poor for open 4f shells, so it melted Y in place of Dy, and only the DFT relaxation tells the two apart. There Dy is trivalent, with its 4f electrons held in the core, so their levels are left out of the gap.", "check_against_measurements": "This method missed its check: for six elements, differences between mean shifts were 0.32 V off, where 0.25 was allowed and predicting no change gives 0.44. That supports a large change's direction, and not its size. The other quantities are unchecked. Measured with Dy alone, in other stacks: about −0.25 V from a 1 nm cap, of which an unknown share reached the interface (Van Elshocht et al., Journal of Vacuum Science and Technology B 27, 209, 2009). No measured shift was compared for Nb.", "limits": "There is no silicon channel, gate metal or fixed charge, and the layer was put at the interface by hand. The potentials have no explicit long-range electrostatics. PET-MAD's energies favour large dipoles more than r²SCAN's do, so it probably exaggerates differences between layers. The slab's free faces can set its gap. The melt's height is fixed by an assumed volume for each oxide, which the added thickness mostly repeats.", "note": "This is one small glass. Its step scatters from glass to glass by 0.6 to 1.2 V, depending on the layer, so only the mean of many is a prediction. A state's shares are as our DFT code divides it among the atoms, and another division would give other shares.", "caution": "Some of these results are doubtful; see the notes after them.", "zero_of_the_shifts": "The blank only adds HfO₂ to HfO₂, which should shift nothing, yet its vacuum step lies 0.26 ± 0.05 V from that of the stack with no layer, for an unknown cause. So the zero of these shifts is unsure by about that much, and those from the blank were mostly more negative than the measured ones. This layer's mean shift is negative from the blank and positive from the stack with no layer, so the calculation doesn't show which way it moves a threshold.", "threshold_shift_of_all_cells_V": {"mean": -0.151, "standard_error": 0.07, "cells": 128, "mean_from_the_stack_with_no_layer": 0.113}, "r2SCAN": {"vacuum_step_hafnia_less_silica_eV": -2.678, "slab_gap_eV": 2.49, "highest_filled_state_shares": {"Si": 0.04, "O": 0.95, "Hf": 0.0, "Dy": 0.01, "Nb": 0.0}, "lowest_empty_state_shares": {"Si": 0.0, "O": 0.32, "Hf": 0.03, "Dy": 0.0, "Nb": 0.64}, "threshold_shift_V": 0.596, "largest_force_left_eV_per_angstrom": 0.345, "dopants": {"Dy": {"effective_coordination_number": 3.75, "oxygen_bond_angstrom": 2.137, "share_of_its_oxygens_on_Si": 0.62, "share_of_its_oxygens_on_Hf": 0.12}, "Nb": {"effective_coordination_number": 4.24, "oxygen_bond_angstrom": 1.893, "share_of_its_oxygens_on_Si": 0.36, "share_of_its_oxygens_on_Hf": 0.48}}, "Si_O_Si_bridges": 41, "oxygens_on_one_Si": 14, "O_O_bonds": 0}, "structure_from_the_learned_potentials": {"cell_angstrom": [10.5, 10.5, 30.0], "elements": "Si Si Si O O Si O Si O O O O O Si O Si O Si O O O Si O O Si O O O O O Si Si Si O Si Si O Si O O O O Si O Si O O O O O Si Si O O O Si Si O O O Si O O Si O O O O O O O O Hf O O O Hf O O O O O O O O O O O Hf Hf O O O O Hf O Hf Hf Hf Hf Hf O O O O Hf O Hf O Hf Hf O O O O Hf O O Hf O Hf Hf Hf O O Hf Hf O Hf Hf O O O O Hf O O O O O O O O O O O O O O O O O Dy O O Nb O O Nb Nb Nb O O O Nb O Dy O O Nb", "tags": "10000010011110101010001000001111110011000001101000111111111011110110100012221221221222211111122111212121121212221121112221122111221221211122122111111111111111111111111111", "positions_angstrom": [[2.946, 5.358, 11.564], [4.351, 6.326, 9.021], [2.448, 8.462, 8.172], [2.838, 4.144, 6.332], [7.627, 9.33, 5.474], [5.653, 1.527, 7.921], [4.929, 0.963, 9.256], [7.677, 0.293, 6.168], [6.146, 0.677, 6.602], [1.936, 0.679, 13.344], [6.138, 5.385, 12.979], [3.88, 6.259, 10.58], [0.389, 6.692, 14.62], [7.079, 5.138, 6.274], [8.95, 1.155, 9.953], [1.261, 4.443, 6.582], [1.86, 4.592, 10.671], [0.442, 7.311, 6.523], [3.145, 10.236, 11.143], [1.574, 8.473, 6.788], [0.241, 3.421, 5.78], [9.214, 2.897, 6.097], [3.923, 4.278, 17.19], [8.537, 1.519, 5.438], [8.112, 7.9, 6.104], [5.745, 7.101, 8.862], [7.882, 7.853, 7.725], [10.353, 6.924, 7.973], [0.772, 2.351, 9.955], [9.841, 2.124, 12.268], [10.401, 7.806, 9.436], [10.27, 1.464, 10.892], [7.432, 6.356, 13.159], [10.438, 6.748, 10.703], [7.291, 6.694, 8.714], [4.309, 4.074, 7.01], [8.081, 6.376, 18.701], [0.019, 5.334, 15.495], [3.362, 9.729, 8.52], [4.557, 2.524, 7.323], [8.149, 4.062, 5.713], [8.451, 0.153, 7.586], [8.473, 1.536, 8.455], [9.214, 8.798, 9.774], [1.812, 10.114, 12.069], [7.405, 5.312, 7.866], [1.394, 8.435, 9.408], [3.285, 7.091, 8.086], [7.002, 2.208, 8.524], [9.685, 7.836, 5.67], [1.607, 7.33, 13.692], [9.207, 5.73, 10.932], [7.922, 6.41, 10.151], [2.233, 6.224, 12.725], [4.457, 0.778, 14.12], [2.942, 0.955, 14.584], [4.229, 10.129, 9.882], [0.519, 0.06, 11.226], [7.379, 0.302, 12.606], [4.376, 4.826, 8.445], [5.248, 4.064, 13.133], [7.285, 7.807, 12.57], [3.847, 4.282, 12.38], [0.718, 3.951, 9.727], [0.984, 4.418, 8.201], [1.426, 8.68, 12.788], [5.91, 2.7, 12.58], [9.368, 2.627, 7.695], [6.638, 10.255, 15.253], [7.318, 6.586, 5.54], [1.026, 5.926, 5.944], [5.529, 4.662, 6.085], [1.39, 9.964, 20.423], [3.878, 6.459, 22.74], [6.366, 1.212, 24.499], [3.878, 9.958, 22.741], [6.676, 3.028, 20.418], [6.408, 6.459, 22.542], [1.161, 6.455, 22.563], [7.853, 4.78, 20.639], [6.365, 4.71, 24.496], [3.566, 1.205, 24.56], [5.214, 3.042, 19.001], [8.805, 8.206, 24.562], [1.12, 4.705, 24.519], [6.365, 8.215, 24.492], [9.135, 2.952, 22.748], [0.204, 1.975, 16.375], [6.708, 9.973, 20.509], [4.018, 8.201, 19.296], [5.393, 8.244, 20.914], [8.055, 3.02, 18.845], [0.097, 8.172, 20.812], [6.407, 9.966, 22.538], [2.417, 6.456, 24.142], [7.912, 8.425, 20.107], [1.463, 6.449, 20.475], [9.292, 4.702, 19.167], [10.253, 1.204, 23.042], [9.271, 1.341, 19.101], [7.658, 9.957, 24.127], [2.589, 4.548, 20.485], [1.162, 9.957, 22.562], [6.635, 4.709, 16.918], [1.292, 4.78, 16.457], [2.417, 2.954, 24.142], [4.011, 8.36, 17.24], [10.25, 4.703, 23.045], [9.003, 8.029, 16.879], [7.658, 6.456, 24.129], [2.417, 9.956, 24.143], [9.134, 9.954, 22.746], [1.014, 8.266, 17.551], [2.597, 1.236, 20.672], [6.41, 2.955, 22.54], [1.402, 2.892, 20.438], [5.398, 9.951, 18.94], [7.85, 1.151, 20.534], [7.658, 2.953, 24.128], [3.565, 8.206, 24.559], [4.996, 4.708, 23.023], [4.125, 4.892, 19.189], [6.797, 6.561, 20.403], [1.162, 2.95, 22.56], [3.881, 2.957, 22.744], [9.678, 8.098, 18.784], [4.067, 1.16, 19.156], [5.341, 4.737, 20.893], [4.995, 8.21, 23.021], [4.998, 1.208, 23.022], [2.586, 8.255, 20.75], [1.121, 8.207, 24.52], [8.804, 4.703, 24.56], [5.368, 6.51, 19.028], [10.251, 8.206, 23.044], [0.03, 4.633, 20.895], [10.341, 10.063, 19.014], [7.456, 2.208, 14.86], [1.122, 1.208, 24.519], [8.808, 1.202, 24.561], [0.01, 1.285, 20.851], [9.135, 6.456, 22.75], [3.564, 4.708, 24.557], [2.874, 6.51, 18.979], [9.354, 5.408, 16.657], [5.074, 3.731, 14.756], [8.695, 5.566, 12.452], [5.463, 9.272, 10.4], [2.687, 2.426, 15.291], [2.536, 2.468, 18.462], [0.085, 3.026, 18.835], [0.115, 6.306, 19.005], [7.498, 9.229, 11.032], [10.242, 4.166, 14.464], [7.634, 6.466, 14.8], [7.736, 6.714, 16.644], [2.831, 9.988, 18.888], [5.294, 1.217, 20.844], [1.654, 2.969, 16.786], [6.346, 1.214, 13.734], [2.406, 8.73, 16.497], [7.906, 0.177, 17.934], [6.493, 8.16, 17.018], [9.714, 4.368, 10.233], [5.43, 3.418, 16.567], [2.626, 7.777, 14.89], [9.588, 2.247, 14.314], [5.234, 1.348, 17.102], [2.465, 10.497, 15.827], [6.401, 10.098, 17.011]]}, "structure_after_r2SCAN": {"cell_angstrom": [10.5, 10.5, 30.0], "elements": "Si Si Si O O Si O Si O O O O O Si O Si O Si O O O Si O O Si O O O O O Si Si Si O Si Si O Si O O O O Si O Si O O O O O Si Si O O O Si Si O O O Si O O Si O O O O O O O O Hf O O O Hf O O O O O O O O O O O Hf Hf O O O O Hf O Hf Hf Hf Hf Hf O O O O Hf O Hf O Hf Hf O O O O Hf O O Hf O Hf Hf Hf O O Hf Hf O Hf Hf O O O O Hf O O O O O O O O O O O O O O O O O Dy O O Nb O O Nb Nb Nb O O O Nb O Dy O O Nb", "tags": "10000010011110101010001000001111110011000001101000111111111011110110100012221221221222211111122111212121121212221121112221122111221221211122122111111111111111111111111111", "positions_angstrom": [[3.013, 5.395, 11.522], [4.351, 6.326, 9.021], [2.448, 8.462, 8.172], [2.838, 4.144, 6.332], [7.627, 9.33, 5.474], [5.653, 1.527, 7.921], [4.952, 0.978, 9.258], [7.677, 0.293, 6.168], [6.146, 0.677, 6.602], [2.109, 0.987, 13.116], [6.217, 5.938, 12.981], [3.903, 6.328, 10.561], [0.768, 6.958, 14.587], [7.079, 5.138, 6.274], [8.967, 1.167, 9.965], [1.261, 4.443, 6.582], [1.953, 4.536, 10.684], [0.442, 7.311, 6.523], [3.224, 10.307, 11.075], [1.574, 8.473, 6.788], [0.241, 3.421, 5.78], [9.214, 2.897, 6.097], [4.649, 4.722, 16.904], [8.537, 1.519, 5.438], [8.112, 7.9, 6.104], [5.745, 7.101, 8.862], [7.882, 7.853, 7.725], [10.353, 6.924, 7.973], [0.813, 2.344, 9.923], [9.932, 2.179, 12.279], [10.428, 7.813, 9.408], [10.304, 1.504, 10.883], [7.672, 6.686, 13.053], [10.483, 6.752, 10.659], [7.291, 6.694, 8.714], [4.309, 4.074, 7.01], [8.867, 6.9, 18.453], [0.566, 5.566, 15.401], [3.362, 9.729, 8.52], [4.557, 2.524, 7.323], [8.149, 4.062, 5.713], [8.451, 0.153, 7.586], [8.473, 1.536, 8.455], [9.267, 8.836, 9.71], [1.913, 10.274, 11.989], [7.405, 5.312, 7.866], [1.418, 8.44, 9.417], [3.285, 7.091, 8.086], [7.002, 2.208, 8.524], [9.685, 7.836, 5.67], [1.947, 7.511, 13.598], [9.257, 5.74, 10.89], [7.954, 6.371, 10.128], [2.285, 6.336, 12.595], [4.737, 1.306, 13.617], [3.257, 1.311, 14.203], [4.284, 10.12, 9.83], [0.544, 0.096, 11.218], [7.416, 0.7, 12.306], [4.376, 4.826, 8.445], [5.523, 4.491, 12.99], [7.68, 8.122, 12.422], [4.035, 4.466, 12.378], [0.777, 3.95, 9.726], [0.984, 4.418, 8.201], [1.654, 8.9, 12.833], [6.383, 3.302, 12.306], [9.368, 2.627, 7.695], [6.92, 10.692, 14.883], [7.318, 6.586, 5.54], [1.026, 5.926, 5.944], [5.529, 4.662, 6.085], [2.208, 10.501, 20.062], [4.801, 7.001, 22.379], [7.288, 1.754, 24.138], [4.801, 10.5, 22.381], [7.557, 3.518, 20.035], [7.33, 7.001, 22.181], [2.083, 6.997, 22.202], [8.703, 5.268, 20.324], [7.287, 5.252, 24.135], [4.488, 1.747, 24.199], [6.046, 3.552, 18.655], [9.728, 8.749, 24.201], [2.042, 5.247, 24.158], [7.288, 8.757, 24.131], [10.057, 3.494, 22.387], [0.568, 2.179, 16.449], [7.584, 10.504, 20.161], [4.852, 8.749, 18.954], [6.242, 8.759, 20.567], [8.892, 3.56, 18.458], [0.966, 8.708, 20.466], [7.33, 10.508, 22.177], [3.34, 6.998, 23.782], [8.763, 8.96, 19.772], [2.315, 6.972, 20.093], [10.104, 5.238, 18.815], [11.175, 1.746, 22.682], [10.123, 1.855, 18.49], [8.581, 10.499, 23.766], [3.448, 5.058, 20.042], [2.084, 10.499, 22.201], [7.307, 5.176, 16.632], [1.916, 5.112, 16.287], [3.339, 3.496, 23.781], [4.849, 8.98, 16.861], [11.172, 5.246, 22.684], [9.792, 8.362, 16.551], [8.58, 6.998, 23.768], [3.339, 10.498, 23.782], [10.057, 10.497, 22.385], [1.837, 8.773, 17.29], [3.476, 1.801, 20.371], [7.332, 3.497, 22.179], [2.247, 3.406, 20.096], [6.238, 10.475, 18.628], [8.708, 1.642, 20.017], [8.58, 3.495, 23.768], [4.488, 8.748, 24.198], [5.919, 5.25, 22.662], [4.979, 5.449, 18.784], [7.6, 7.057, 20.069], [2.085, 3.492, 22.199], [4.803, 3.499, 22.383], [10.476, 8.609, 18.422], [4.899, 1.668, 18.842], [6.208, 5.301, 20.515], [5.918, 8.752, 22.66], [5.92, 1.75, 22.662], [3.438, 8.772, 20.408], [2.044, 8.749, 24.159], [9.726, 5.245, 24.199], [6.211, 7.067, 18.636], [11.173, 8.748, 22.684], [0.916, 5.17, 20.553], [11.116, 10.57, 18.671], [7.788, 2.652, 14.746], [2.044, 1.75, 24.159], [9.73, 1.745, 24.2], [0.886, 1.82, 20.453], [10.058, 6.998, 22.389], [4.487, 5.25, 24.197], [3.714, 7.071, 18.586], [9.953, 5.68, 16.586], [5.478, 3.958, 14.553], [8.776, 5.643, 12.429], [5.518, 9.265, 10.337], [2.917, 2.694, 15.008], [3.254, 2.805, 18.05], [0.938, 3.607, 18.474], [0.923, 6.837, 18.67], [7.586, 9.501, 10.851], [10.823, 4.322, 14.448], [8.099, 6.846, 14.641], [8.395, 7.143, 16.436], [3.671, 10.518, 18.61], [6.185, 1.756, 20.512], [2.111, 3.28, 16.605], [6.618, 1.767, 13.452], [3.18, 9.006, 16.125], [8.666, 0.758, 17.326], [7.314, 8.674, 16.768], [9.782, 4.352, 10.265], [6.159, 3.815, 16.306], [3.169, 7.836, 14.648], [9.918, 2.477, 14.327], [5.854, 1.802, 16.838], [3.049, 10.706, 15.377], [7.055, 10.575, 16.655]]}, "notes_on_the_results": {"known_limit": "Where our DFT code holds a lanthanide's 4f shell in the core, it uses pslibrary's PAW files with an added f projector. That projector was set by agreement with VASP, so a repeat in VASP isn't wholly independent. "}, "run_times": ["melt and quench of 2 cells with the learned potential PET-MAD, 64 runs (170 atoms): 2,602 to 6,623 s each on 4 vCPUs (AMD EPYC, Intel Xeon).", "r²SCAN relaxation in our DFT code, 128 runs (170 atoms): 112 to 731 s each on 16 vCPUs (AMD EPYC, Intel Xeon).", "HSE06 single point in our DFT code, 4 runs (170 atoms): 587 to 910 s each on 16 vCPUs (AMD EPYC, Intel Xeon)."]}